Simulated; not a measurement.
{"formula": "In3AlF6", "space_group": "Fm-3m", "property": "spin–orbit splittings at the band edges", "method": {"name": "r²SCAN with spin–orbit coupling", "program": "dft", "known_error": "In our tests on 11 semiconductors with no atom heavier than tellurium, r²SCAN's split-off energies were typically 5% under the measured ones (in Carrier and Wei, arXiv:cond-mat/0403409), while its gaps are usually too narrow, and its spin splittings have had only one test against measurement (Sakano et al., arXiv:1205.3005)."}, "notes": ["The bands, and so the gap, were made self-consistent with spin–orbit coupling, with no atom moved.", "The crystal has an inversion, which with time reversal keeps every level twofold, so no band's spins are split.", "The remaining notes are on the crystal's structure and ground state.", "The gap of a halide in r²SCAN is typically 25 to 35% too narrow, by our tests."], "structure": {"cell": {"a": 8.784}, "sites": [["In", "4a", 0, 0, 0], ["In", "8c", 0.25, 0.25, 0.25], ["Al", "4b", 0.5, 0.5, 0.5], ["F", "24e", 0.2937, 0, 0]], "relaxed_in": "r²SCAN", "starting_structure": "a calculated one from the Alexandria database"}, "values": {"r²SCAN_gap_without_the_coupling_eV": 2.53, "r²SCAN_gap_with_the_coupling_eV": 2.5, "valence_top_at": "Γ", "conduction_bottom_at": "W", "valence_spin_splitting_meV": 0, "valence_spin_splitting_coefficient_α_eV_Å": 0, "conduction_spin_splitting_meV": 0, "conduction_spin_splitting_coefficient_α_eV_Å": 0}, "ground_state": {"method": "r²SCAN", "program": "dft", "energy_above_hull_meV_per_atom": 113, "magnetic_order": "none"}, "notes_on_the_results": {"notes": ["Without the coupling, neither edge is a threefold level that lies clear of the other bands, so no split-off energy is given."]}, "run_times": {"this_property": ["r²SCAN+SOC single point with band energies (10 atoms, 4×4×4 k-mesh, with a search for the band edges over many further k-points): 5 s on 16 vCPUs (AMD EPYC)."]}}